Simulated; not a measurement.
{"material": "amorphous SiO₂/largely crystalline HfO₂ with an oxide layer of 75% Al and 25% Ce", "family": "dipole layers between amorphous silica and largely crystalline hafnia", "design": {"dopant": "Al", "codopant": "Ce", "share": 25}, "added_cations_1e14_per_cm2": {"Al": 5.44, "Ce": 1.81}, "method": "Learned potentials made this structure. NEP89 quenched the two films, and PET-MAD relaxed them, and then, with every mass set to 25 u, melted the middle of the stack at 5000 K, held it at 3200 K for 4.5 ps, cooled it to 1400 K in 9 ps and then to 100 K, and relaxed it. r²SCAN at 500 eV (PAW, Γ point, dipole correction) then relaxed it for up to 12 steps, towards 0.12 eV/Å. Atoms tagged 0 stayed where the potentials put them, and those tagged 2 moved as one body. The undoped stacks' and crystalline oxides' values were calculated beforehand in the DFT code, with the same PAW files. A threshold shift is the vacuum step of a blank, which is the same stack with a layer of HfO₂, less this stack's.", "check_against_measurements": "This method missed its check: for six elements, differences between mean shifts were 0.32 V off, where 0.25 was allowed and predicting no change gives 0.44. That supports a large change's direction, and not its size. The other quantities are unchecked. Measured with Al alone, in other stacks: +40 mV for each 10¹⁴/cm² (Suarez-Segovia et al., IEEE Electron Device Letters), and +0.12 V for 0.56 nm of its oxide (Zheng et al., IEEE Transactions on Electron Devices, 2022). No measured shift was compared for Ce.", "limits": "There is no silicon channel, gate metal or fixed charge, and the layer was put at the interface by hand. The potentials have no explicit long-range electrostatics. PET-MAD's energies favour large dipoles more than r²SCAN's do, so it probably exaggerates differences between layers. The slab's free faces can set its gap. The melt's height is fixed by an assumed volume for each oxide, which the added thickness mostly repeats.", "note": "This is one small glass. Its step scatters from glass to glass by 0.6 to 1.2 V, depending on the layer, so only the mean of many is a prediction. A state's shares are as the DFT code divides it among the atoms, and another division would give other shares.", "zero_of_the_shifts": "The blank only adds HfO₂ to HfO₂, which should shift nothing, yet its vacuum step lies 0.26 ± 0.05 V from that of the stack with no layer, for an unknown cause. So the zero of these shifts is unsure by about that much, and those from the blank were mostly more negative than the measured ones. This layer's mean shift is negative from the blank and positive from the stack with no layer, so the calculation doesn't show which way it moves a threshold.", "threshold_shift_of_all_cells_V": {"mean": -0.021, "standard_error": 0.073, "cells": 122, "mean_from_the_stack_with_no_layer": 0.248}, "r2SCAN": {"vacuum_step_hafnia_less_silica_eV": -2.272, "slab_gap_eV": 1.296, "highest_filled_state_shares": {"O": 0.93, "Si": 0.04, "Hf": 0.0, "Al": 0.01, "Ce": 0.01}, "lowest_empty_state_shares": {"O": 0.04, "Si": 0.0, "Hf": 0.0, "Al": 0.0, "Ce": 0.96}, "threshold_shift_V": 0.779, "largest_force_left_eV_per_angstrom": 0.079, "dopants": {"Al": {"effective_coordination_number": 4.07, "oxygen_bond_angstrom": 1.777, "share_of_its_oxygens_on_Si": 0.5, "share_of_its_oxygens_on_Hf": 0.39}, "Ce": {"effective_coordination_number": 4.68, "oxygen_bond_angstrom": 2.21, "share_of_its_oxygens_on_Si": 0.0, "share_of_its_oxygens_on_Hf": 0.82}}, "Si_O_Si_bridges": 41, "oxygens_on_one_Si": 14, "O_O_bonds": 0}, "HSE06_on_that_structure": {"vacuum_step_hafnia_less_silica_eV": -2.419, "slab_gap_eV": 2.859}, "structure_from_the_learned_potentials": {"cell_angstrom": [10.5, 10.5, 29.0], "elements": "O Si Si O O Si Si O O Si O O Si O O O O O Si O O O O O O O O O Si O O Si O O O Si Si O O O Si O O O Si O O Si O O Si Si Si O Si O O O O Si O O Si Si Si O Si Si O O O O Hf Hf O Hf Hf O O O Hf Hf O O O O O O O O O O Hf O O O Hf Hf Hf O O O O O O Hf O Hf O O O O O O O O O Hf Hf Hf O O O Hf O O O Hf O O Hf Hf Hf O O Hf O O Hf O O Hf O Hf O Al O Al O O Ce O O O O O O Al Al O Al Ce O Al O", "tags": "100010111110100100110000101010101110111100001000010111000110101000100110121112112212122212122221121221112221121211222221211111121211212222111122111111111111111111111", "positions_angstrom": [[10.245, 0.071, 10.219], [2.773, 7.508, 6.306], [5.548, 6.995, 7.11], [3.584, 1.217, 8.051], [5.781, 0.193, 12.216], [3.217, 6.475, 8.816], [10.282, 5.182, 10.863], [5.434, 3.396, 12.974], [4.708, 9.952, 9.927], [4.284, 10.145, 11.553], [8.416, 2.419, 9.487], [2.497, 7.604, 7.905], [9.972, 3.704, 16.293], [8.548, 8.969, 6.148], [0.393, 4.509, 6.884], [5.856, 6.07, 12.808], [6.854, 7.806, 7.622], [10.115, 5.268, 9.248], [4.119, 0.973, 9.579], [3.276, 0.893, 11.039], [9.142, 8.653, 8.718], [6.147, 5.694, 6.348], [2.276, 0.732, 5.918], [8.913, 0.657, 7.685], [9.978, 6.674, 11.494], [10.33, 0.14, 5.541], [0.173, 1.4, 12.526], [8.212, 4.478, 7.592], [10.092, 0.063, 11.864], [4.796, 1.503, 5.768], [9.239, 4.086, 11.466], [2.027, 4.667, 6.838], [3.025, 6.699, 10.357], [1.23, 4.71, 11.282], [5.17, 2.172, 9.934], [0.05, 9.358, 9.139], [5.466, 3.756, 9.805], [10.383, 3.423, 14.763], [3.708, 9.093, 12.579], [8.731, 4.791, 16.27], [6.69, 4.342, 7.049], [7.545, 0.778, 5.425], [4.416, 7.71, 6.154], [2.776, 3.269, 6.428], [7.245, 0.466, 11.545], [5.593, 3.934, 8.191], [2.401, 5.958, 5.87], [9.656, 5.201, 7.7], [9.346, 6.672, 7.089], [7.543, 2.064, 11.95], [8.824, 0.057, 6.153], [4.892, 4.806, 12.441], [7.123, 4.959, 16.161], [0.88, 8.315, 10.066], [1.202, 10.078, 6.246], [2.55, 5.073, 8.326], [4.798, 6.534, 8.47], [0.287, 9.207, 12.444], [4.5, 4.584, 10.806], [6.364, 1.635, 6.182], [6.878, 4.192, 10.465], [6.475, 1.238, 7.764], [8.068, 3.205, 10.866], [3.366, 1.736, 6.535], [7.773, 1.135, 8.747], [0.888, 9.844, 7.836], [0.59, 7.857, 11.604], [8.456, 7.984, 7.414], [6.737, 3.186, 5.937], [3.446, 5.163, 13.04], [7.312, 0.176, 9.96], [1.851, 8.677, 5.652], [4.806, 8.283, 18.999], [4.515, 1.999, 23.15], [1.932, 1.717, 15.317], [7.864, 8.955, 18.892], [1.039, 0.325, 19.18], [2.764, 0.851, 23.574], [0.744, 10.281, 17.338], [0.63, 4.311, 17.325], [2.762, 9.916, 22.046], [6.268, 9.915, 22.044], [4.855, 1.115, 15.085], [4.515, 3.252, 21.568], [9.972, 5.164, 19.967], [6.267, 8.542, 23.514], [9.765, 8.541, 23.526], [8.026, 8.504, 21.563], [6.402, 3.68, 15.492], [2.763, 6.103, 23.575], [4.114, 7.487, 14.821], [4.515, 0.527, 21.759], [9.762, 4.661, 22.05], [8.014, 5.78, 21.755], [6.266, 0.85, 23.573], [2.054, 2.001, 18.566], [0.152, 7.256, 19.906], [4.514, 7.25, 23.146], [4.597, 9.588, 15.885], [1.007, 8.504, 21.563], [8.017, 3.254, 21.566], [9.914, 9.441, 19.869], [8.967, 7.221, 18.843], [6.156, 4.75, 20.046], [1.014, 0.531, 21.757], [2.762, 4.663, 22.053], [4.514, 5.777, 21.76], [0.877, 3.549, 19.206], [8.105, 0.451, 18.358], [6.266, 3.292, 23.521], [2.885, 10.162, 19.9], [8.017, 0.53, 21.754], [1.327, 7.3, 18.511], [3.901, 6.575, 18.941], [1.014, 3.252, 21.57], [2.761, 8.543, 23.514], [6.265, 6.102, 23.573], [8.017, 1.997, 23.148], [6.265, 4.664, 22.05], [4.443, 4.691, 18.968], [4.516, 8.502, 21.563], [1.572, 7.336, 15.146], [9.602, 2.268, 16.951], [4.65, 1.019, 19.481], [6.572, 7.368, 19.442], [10.246, 1.85, 19.742], [8.257, 3.678, 18.732], [8.016, 7.25, 23.146], [2.728, 9.653, 14.999], [9.76, 3.289, 23.524], [6.294, 2.123, 14.208], [8.983, 0.455, 16.396], [1.011, 7.25, 23.147], [2.601, 4.422, 19.878], [9.762, 6.098, 23.575], [9.765, 9.912, 22.048], [9.765, 0.846, 23.575], [1.012, 5.778, 21.759], [7.784, 5.552, 19.203], [7.705, 1.044, 15.081], [3.636, 4.613, 17.022], [8.138, 2.032, 19.646], [2.765, 3.292, 23.526], [1.014, 1.997, 23.152], [6.265, 8.782, 14.732], [1.42, 0.023, 15.732], [8.564, 8.915, 16.796], [2.508, 5.762, 11.714], [1.805, 7.248, 12.519], [5.99, 9.84, 19.836], [2.509, 6.643, 16.72], [10.39, 0.331, 14.931], [6.124, 8.71, 17.37], [6.284, 1.798, 20.169], [3.622, 8.49, 17.306], [6.924, 6.455, 15.389], [4.647, 2.748, 18.437], [5.689, 7.138, 14.141], [7.199, 8.131, 16.07], [8.506, 10.243, 12.221], [0.455, 1.9, 14.167], [3.602, 2.463, 16.553], [6.494, 5.335, 17.605], [2.699, 8.161, 13.863], [4.41, 0.401, 17.546]]}, "structure_after_r2SCAN": {"cell_angstrom": [10.5, 10.5, 29.0], "elements": "O Si Si O O Si Si O O Si O O Si O O O O O Si O O O O O O O O O Si O O Si O O O Si Si O O O Si O O O Si O O Si O O Si Si Si O Si O O O O Si O O Si Si Si O Si Si O O O O Hf Hf O Hf Hf O O O Hf Hf O O O O O O O O O O Hf O O O Hf Hf Hf O O O O O O Hf O Hf O O O O O O O O O Hf Hf Hf O O O Hf O O O Hf O O Hf Hf Hf O O Hf O O Hf O O Hf O Hf O Al O Al O O Ce O O O O O O Al Al O Al Ce O Al O", "tags": "100010111110100100110000101010101110111100001000010111000110101000100110121112112212122212122221121221112221121211222221211111121211212222111122111111111111111111111", "positions_angstrom": [[10.232, 0.077, 10.176], [2.773, 7.508, 6.306], [5.548, 6.995, 7.11], [3.584, 1.217, 8.051], [5.799, 0.18, 12.175], [3.217, 6.475, 8.816], [10.222, 5.196, 10.86], [5.277, 3.291, 12.838], [4.753, 9.928, 9.865], [4.317, 10.092, 11.477], [8.393, 2.423, 9.5], [2.497, 7.604, 7.905], [9.958, 3.692, 16.075], [8.548, 8.969, 6.148], [0.393, 4.509, 6.884], [5.8, 5.968, 12.613], [6.854, 7.806, 7.622], [10.115, 5.268, 9.248], [4.139, 0.945, 9.548], [3.295, 0.832, 11.006], [9.142, 8.653, 8.718], [6.147, 5.694, 6.348], [2.276, 0.732, 5.918], [8.913, 0.657, 7.685], [9.921, 6.697, 11.482], [10.33, 0.14, 5.541], [0.163, 1.472, 12.339], [8.212, 4.478, 7.592], [10.104, 0.076, 11.807], [4.796, 1.503, 5.768], [9.159, 4.127, 11.472], [2.027, 4.667, 6.838], [3.028, 6.694, 10.357], [1.158, 4.701, 11.287], [5.202, 2.121, 9.92], [0.05, 9.358, 9.139], [5.424, 3.712, 9.776], [10.374, 3.492, 14.532], [3.783, 8.985, 12.459], [8.73, 4.807, 16.129], [6.69, 4.342, 7.049], [7.545, 0.778, 5.425], [4.416, 7.71, 6.154], [2.776, 3.269, 6.428], [7.272, 0.424, 11.509], [5.593, 3.934, 8.191], [2.401, 5.958, 5.87], [9.656, 5.201, 7.7], [9.346, 6.672, 7.089], [7.528, 2.034, 11.944], [8.824, 0.057, 6.153], [4.796, 4.725, 12.326], [7.118, 4.898, 15.88], [0.877, 8.302, 10.044], [1.202, 10.078, 6.246], [2.55, 5.073, 8.326], [4.798, 6.534, 8.47], [0.315, 9.232, 12.402], [4.378, 4.505, 10.71], [6.364, 1.635, 6.182], [6.802, 4.163, 10.497], [6.475, 1.238, 7.764], [8.024, 3.212, 10.864], [3.366, 1.736, 6.535], [7.773, 1.135, 8.747], [0.888, 9.844, 7.836], [0.556, 7.861, 11.57], [8.456, 7.984, 7.414], [6.737, 3.186, 5.937], [3.385, 5.128, 12.98], [7.332, 0.148, 9.938], [1.851, 8.677, 5.652], [4.791, 8.185, 18.735], [4.527, 1.847, 22.832], [1.91, 1.705, 15.075], [7.85, 8.83, 18.562], [1.041, 0.188, 18.89], [2.776, 0.698, 23.256], [0.7, 10.224, 17.038], [0.651, 4.242, 17.086], [2.774, 9.764, 21.728], [6.28, 9.763, 21.726], [4.822, 1.053, 14.862], [4.527, 3.1, 21.25], [9.977, 5.013, 19.654], [6.279, 8.39, 23.196], [9.777, 8.389, 23.208], [8.038, 8.352, 21.245], [6.505, 3.591, 15.187], [2.775, 5.951, 23.257], [4.091, 7.418, 14.648], [4.527, 0.375, 21.441], [9.774, 4.509, 21.732], [8.026, 5.628, 21.437], [6.278, 0.698, 23.255], [2.081, 1.86, 18.295], [0.136, 7.129, 19.612], [4.526, 7.097, 22.828], [4.623, 9.529, 15.652], [1.019, 8.351, 21.245], [8.029, 3.102, 21.248], [9.929, 9.325, 19.568], [8.97, 7.103, 18.534], [6.18, 4.641, 19.742], [1.026, 0.378, 21.439], [2.774, 4.511, 21.735], [4.526, 5.625, 21.442], [0.921, 3.418, 18.934], [8.113, 0.332, 18.076], [6.278, 3.139, 23.203], [2.896, 10.017, 19.6], [8.029, 0.378, 21.436], [1.328, 7.248, 18.26], [3.867, 6.484, 18.653], [1.026, 3.1, 21.252], [2.773, 8.39, 23.196], [6.277, 5.95, 23.255], [8.029, 1.845, 22.83], [6.277, 4.512, 21.732], [4.504, 4.63, 18.625], [4.528, 8.35, 21.245], [1.522, 7.397, 15.006], [9.585, 2.223, 16.648], [4.647, 0.941, 19.222], [6.566, 7.243, 19.106], [10.26, 1.723, 19.435], [8.208, 3.538, 18.434], [8.028, 7.097, 22.828], [2.744, 9.656, 14.781], [9.772, 3.137, 23.206], [6.276, 2.008, 13.944], [8.985, 0.383, 16.14], [1.023, 7.098, 22.829], [2.634, 4.306, 19.564], [9.774, 5.946, 23.257], [9.777, 9.759, 21.73], [9.777, 0.694, 23.257], [1.024, 5.626, 21.441], [7.791, 5.429, 18.862], [7.638, 0.903, 14.888], [3.666, 4.52, 16.702], [8.152, 1.906, 19.359], [2.777, 3.14, 23.208], [1.026, 1.844, 22.834], [6.246, 8.711, 14.435], [1.396, -0.004, 15.45], [8.592, 8.817, 16.492], [2.45, 5.74, 11.664], [1.766, 7.229, 12.455], [6.002, 9.719, 19.541], [2.505, 6.577, 16.474], [10.378, 0.345, 14.652], [6.142, 8.628, 17.064], [6.297, 1.669, 19.879], [3.617, 8.44, 17.066], [6.906, 6.39, 15.128], [4.617, 2.67, 18.198], [5.643, 7.078, 13.902], [7.224, 8.077, 15.745], [8.531, 10.222, 12.194], [0.448, 1.96, 13.972], [3.607, 2.378, 16.301], [6.412, 5.201, 17.313], [2.696, 8.146, 13.716], [4.441, 0.341, 17.282]]}, "run_times": ["melt and quench of 2 cells with the learned potential PET-MAD, 64 runs (165 atoms): 2,062 to 5,563 s each on 4 vCPUs (AMD EPYC, Intel Xeon).", "r²SCAN relaxation, 128 runs (165 atoms): 349 to 7,947 s each on 16 vCPUs (AMD EPYC, Intel Xeon).", "HSE06 single point, 4 runs (165 atoms): 695 to 924 s each on 16 vCPUs (AMD EPYC)."]}